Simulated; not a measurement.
{"reaction": "[Co(H₂O)₆]³⁺ + C₆H₅N₃ ⇌ [Co(C₆H₅N₃)(H₂O)₅]³⁺ + H₂O", "what": "Binding of C₆H₅N₃, to give Co(III) with 1 × benzotriazole, at a net charge of +3", "ligand": {"name": "benzotriazole", "as_a_neutral_molecule": "C₆H₅N₃", "SMILES_without_its_movable_protons,_and_with_its_donors_numbered": "c12ccccc1[n-:1][n:2][n:3]2"}, "about": "An equilibrium in water at 25 °C and infinite dilution, of the sort that decides what wet etches, cleans and polishes dissolve and keep in solution. A complex here has one central atom, and is given in its lowest form found, with whatever number of bound waters that has. Ions and ligands are crossed to fill series, so many of these species would really precipitate, polymerise or react further, or form too slowly to be seen, and none of that is considered.", "series": ["Binding of C₆H₅N₃, to give M(III) with 1 × benzotriazole, at a net charge of +3", "Binding of L, with a charge of 0, to give Co(III) with 1 × L, at a net charge of +3", "Binding of C₆H₅N₃, to give Co(III) with n × benzotriazole, at a net charge of +3"], "method": {"solvent": "There are two models of the water, both inside a continuum. The fuller one gives each solute 12 explicit outer waters, beyond any that are bound to its centre. The other has no outer waters. The continuum has no hydrogen bonds, and hydrates small or highly charged ions too weakly, so without outer waters a reaction that neutralises charge is often too favourable by many powers of ten.", "structures": "The learned potential OrbMol-v2, with a cheap continuum and corrections from DFT, searched the number of bound waters, the donors, the protons' places, the shape and the conformation. The lowest forms were then relaxed in B3LYP-D4 by PySCF, in C-PCM water with SMD's radii, with def2-SVP on H to F, def2-TZVP on heavier atoms (less the main groups' f functions), and diffuse functions on N, chalcogens and halogens. They were ranked by their free energy in ωB97M-V, the main method, less 8 kJ/mol for each bound water, which is our estimate of its gain from outer waters. The lowest was given outer waters, as were any close second and any likely form with one or two more bound waters, which may last only among outer ones. The lowest of those was then taken, by that method and the potential's vibrations, or by DFT's own where those were in doubt. It's used in every method. The model with no outer waters uses the form from which that cluster was begun, which needn't be its own lowest. Except under its clusters, a species is described below as it is with no outer waters.", "outer_waters": "The learned potential searched about 250 arrangements of the outer waters on that form, and B3LYP-D4 relaxed the whole of the likeliest cluster in which the solute keeps its protons and ligands. Its vibrations are from one-sided differences of DFT's forces, less the potential's estimate of their anharmonic error. A solute X has the chemical potential of X(H₂O)₁₂, less that of (H₂O)₁₂ at a twelfth of the liquid's concentration. One minimum so stands for the liquid's many arrangements. Bound waters may come off as it relaxes, which leaves more than 12 outer ones, and those further ones are subtracted at water's own chemical potential. The solute's conformation isn't searched again among the waters, so it may keep an inner hydrogen bond that they would really open. A free ligand, or an ion with only water's ligands, usually has the mean of two or three independent searches. Any CCSD(T) value with outer waters is ωB97M-V's, plus what CCSD(T) changes in the reaction without them, in which each proton is for this counted as H₃O⁺ less H₂O. There is none if a species has another form among the waters.", "free_energies": "All methods share the terms for nuclear motion: a rigid rotor with B3LYP-D4's unscaled harmonic vibrations, from differences of its forces, with Grimme's free-rotor entropy for modes under about 100 cm⁻¹. Small imaginary wavenumbers, which waters' nearly free turns often give, count as real. The terms include the spin's multiplicity and the symmetry number, which for a complex and its clusters is that of its donors on the nearest ideal polyhedron, halved if it's chiral and its ligand isn't. A linear complex has the whole molecule's, if that is larger. Other forms, conformers and orbital degeneracy aren't counted. Solutes are at 1 mol/L, and water is the pure liquid.", "stand_ins": "So it searched again, with a closed-shell element standing in for the centre, for the forms of [Co(C₆H₅N₃)(H₂O)₅]³⁺. DFT relaxed both results with the real element, and the second was taken if it was clearly lower or a new form.", "energies": "Final energies are single points by PySCF, in the def2-TZVPD basis with density fitting, in SMD's continuum of water at 25 °C, with SMD18's radii for Br and I and at least 2 Å for each metal. Elements past Kr have def2's scalar-relativistic core potentials, and there is no other relativity, no spin–orbit coupling and no counterpoise correction. The second continuum is C-PCM, with 1.2 times the van der Waals radii (1.32 Å for H, and at least 2.4 Å for metals) and no surface tensions. The values in a vacuum are on the same structures. There most ions with two or more negative charges don't bind their last electrons, which only the basis holds in.", "water": "With outer waters, a water molecule's chemical potential is the step from (H₂O)₁₂ to (H₂O)₁₃, by the means of about 16 searches of each. Without them, it's that of one molecule in the continuum, at 55.34 mol/L.", "properties": "Charges, spins and Wiberg's bond orders are of ωB97M-V's orbitals in SMD, in intrinsic atomic orbitals that are built on the free atoms' Hartree–Fock orbitals. The frontier levels are that calculation's too, where the lowest empty one is often a diffuse state, and the dipole is about the centre of mass.", "tests": "Of 464 species that were searched again with twice the starts, 13 came out over 14 kJ/mol lower with outer waters, which is 2.5 powers of ten in a constant, and 13 as much higher. The largest fall was 25 kJ/mol. Of 925 searches of outer waters on ions that had several, 1 ended over 25 kJ/mol above their middle one, or the lower of two. Such a stray is left out, but wouldn't be noticed in a complex with a ligand, which nearly always has only one. In 189 reactions with no outer waters, ωB97M-V/def2-QZVPPD was 2.9 kJ/mol from the main method on average (4.2% of their free energies' mean size). In 189 reactions with no outer waters, ωB97M-V by Psi4 was 0.9 kJ/mol from the main method on average (1.3% of their free energies' mean size).", "runs": "The runs below include those on rival forms, whose warnings needn't apply to the forms that are used."}, "results": [{"model": "with 12 outer waters", "equation": "[Co(H₂O)₆]³⁺ + C₆H₅N₃ ⇌ [Co(C₆H₅N₃)(H₂O)₅]³⁺ + H₂O", "known_error": "Against 553 binding constants that were measured, or follow from measured constants, ωB97M-V's values with 12 outer waters were 2.5 powers of ten off on average (50% of their mean size), with a mean error of +1.8. The other methods' average misses were: PBE0-D3(BJ) 3.3, r²SCAN-D4 2.9, CCSD(T) 2.5 (on 131). Between like-charged cases that differ only in the ion or the ligand, the 2741 changes were off by 67% of their measured mean size, and 92% of the 1754 of a power of ten or more had the right sign. Within one oxidation state, the 2708 changes were off by 67% of their measured mean size, and 92% of the 1736 of a power of ten or more had the right sign. The check of ωB97M-V, whose marks were 2 powers of ten, 50% and 85%, was missed. For the 270 with a ligand that we class, like this one, as binding by one donor, the mean error was +0.3, with a standard deviation of 1.9. For the 2 with this ion, the mean error was +4.0. Too few have this case's charges or this ligand to give an error for those.", "scatter": "Independent searches of one solute's outer waters scatter by about 6 kJ/mol, which here is a standard deviation of about 1.3 in the value.", "log₁₀ K of binding": {"ωB97M-V": 2.6, "PBE0-D3(BJ)": 3.5, "r²SCAN-D4": 3.5}, "agreement": "The 3 methods agree in sign, and span 0.9, or 35% of ωB97M-V's value. They share the structures and the model of the water, whose errors aren't in that spread."}, {"model": "with no outer waters", "equation": "[Co(H₂O)₆]³⁺ + C₆H₅N₃ ⇌ [Co(C₆H₅N₃)(H₂O)₅]³⁺ + H₂O", "known_error": "Against 553 binding constants that were measured, or follow from measured constants, ωB97M-V's values with no outer waters were 9.3 powers of ten off on average (185% of their mean size), with a mean error of +9.3. The other methods' average misses were: PBE0-D3(BJ) 10.0, r²SCAN-D4 10.1, LC-ωPBE-D3(BJ) 10.4, CCSD(T) 9.1 (on 188). Between like-charged cases that differ only in the ion or the ligand, the 2741 changes were off by 121% of their measured mean size, and 93% of the 1754 of a power of ten or more had the right sign. Within one oxidation state, the 2708 changes were off by 120% of their measured mean size, and 93% of the 1736 of a power of ten or more had the right sign. The check of ωB97M-V, whose marks were 2 powers of ten, 50% and 85%, was missed. For the 270 with a ligand that we class, like this one, as binding by one donor, the mean error was +6.9, with a standard deviation of 5.1. For the 2 with this ion, the mean error was +27.5. Too few have this case's charges or this ligand to give an error for those.", "log₁₀ K of binding": {"ωB97M-V": 5.5, "PBE0-D3(BJ)": 6.5, "r²SCAN-D4": 6.3, "LC-ωPBE-D3(BJ)": 7.5}, "agreement": "The 4 methods agree in sign, and span 2.0, or 36% of ωB97M-V's value. They share the structures and the model of the water, whose errors aren't in that spread.", "in_another_continuum": {"ωB97M-V in C-PCM": 9.7}}], "free_energy's_parts_kJ_per_mol": {"ωB97M-V energy in a vacuum": -335.8, "ωB97M-V SMD solvation": 291.7, "B3LYP-D4 nuclear motion, with spin and symmetry": 12.9, "total with no outer waters": -31.2, "ωB97M-V change to the model with outer waters": 16.4, "total with 12 outer waters": -14.8}, "species": [{"species": "[Co(H₂O)₆]³⁺", "spin": "singlet", "spins_tried": ["singlet", "quintet"], "coordination_number": 6, "shape": "octahedral", "bonds_to_the_centre": [{"donor": "H₂O", "B3LYP-D4_lengths_Å": [1.91, 1.91, 1.911, 1.911, 1.911, 1.911], "ωB97M-V_bond_orders": [0.37, 0.37, 0.37, 0.37, 0.37, 0.36]}], "ωB97M-V_charges_e": {"Co": 1.54, "H₂O, on average": 0.24}, "most_positive_proton": {"on": "O", "ωB97M-V_charge_e": 0.46, "B3LYP-D4_bond_length_Å": 0.976}, "ωB97M-V_levels_eV": {"highest filled": -13.419, "lowest empty": -1.628}, "ωB97M-V_dipole_D": 0.04, "ωB97M-V_SMD_solvation_energy_kJ_per_mol": -2060.3, "B3LYP-D4_zero_point_energy_kJ_per_mol": 414.8, "B3LYP-D4_symmetric_stretch_of_the_bonds_to_the_centre_cm⁻¹": 479, "symmetry_number": 24, "searched": {"relaxations by the learned potential": 660, "constitutions ranked by DFT": 13, "forms that DFT began to relax": 17}, "other_forms": [{"form": "[Co(H₂O)₆]³⁺", "spin": "quintet", "shape": "octahedral", "donors": {"H₂O": 6}, "free_energy_above_it_with_no_outer_waters_kJ_per_mol": {"ωB97M-V": 48.0, "PBE0-D3(BJ)": 7.3, "r²SCAN-D4": 40.2, "LC-ωPBE-D3(BJ)": 44.9}}], "its_clusters_with_outer_waters": [{"hydrogen_bonds_given_to_the_outer_waters": 12, "hydrogen_bonds_taken_from_them": 1, "ωB97M-V_charge_on_them_e": 1.0, "B3LYP-D4_bonds_to_the_centre_Å": {"H₂O": [1.903, 1.908, 1.917, 1.922, 1.932, 1.935]}, "ωB97M-V_chemical_potential_less_that_with_no_outer_waters_kJ_per_mol": -106.9}, {"hydrogen_bonds_given_to_the_outer_waters": 12, "hydrogen_bonds_taken_from_them": 2, "ωB97M-V_charge_on_them_e": 1.0, "B3LYP-D4_bonds_to_the_centre_Å": {"H₂O": [1.906, 1.911, 1.916, 1.928, 1.935, 1.939]}, "ωB97M-V_chemical_potential_less_that_with_no_outer_waters_kJ_per_mol": -105.2}, {"hydrogen_bonds_given_to_the_outer_waters": 12, "hydrogen_bonds_taken_from_them": 0, "ωB97M-V_charge_on_them_e": 1.06, "B3LYP-D4_bonds_to_the_centre_Å": {"H₂O": [1.906, 1.91, 1.916, 1.918, 1.925, 1.927]}, "ωB97M-V_chemical_potential_less_that_with_no_outer_waters_kJ_per_mol": -120.7}]}, {"species": "C₆H₅N₃", "spin": "singlet", "the_ligands'_movable_protons_are_on": {"ring N (like atom 1)": 1}, "most_positive_proton": {"on": "N", "ωB97M-V_charge_e": 0.377, "B3LYP-D4_bond_length_Å": 1.019}, "ωB97M-V_most_negative_donor's_charge_e": -0.27, "ωB97M-V_levels_eV": {"highest filled": -8.981, "lowest empty": 0.652}, "ωB97M-V_dipole_D": 5.94, "ωB97M-V_SMD_solvation_energy_kJ_per_mol": -43.2, "B3LYP-D4_zero_point_energy_kJ_per_mol": 279.1, "symmetry_number": 1, "searched": {"relaxations by the learned potential": 176, "constitutions ranked by DFT": 2, "forms that DFT began to relax": 2}, "its_clusters_with_outer_waters": [{"hydrogen_bonds_given_to_the_outer_waters": 1, "hydrogen_bonds_taken_from_them": 2, "ωB97M-V_charge_on_them_e": -0.08, "ωB97M-V_chemical_potential_less_that_with_no_outer_waters_kJ_per_mol": 19.0}, {"hydrogen_bonds_given_to_the_outer_waters": 1, "hydrogen_bonds_taken_from_them": 2, "ωB97M-V_charge_on_them_e": -0.08, "ωB97M-V_chemical_potential_less_that_with_no_outer_waters_kJ_per_mol": 19.6}, {"hydrogen_bonds_given_to_the_outer_waters": 1, "hydrogen_bonds_taken_from_them": 2, "ωB97M-V_charge_on_them_e": -0.07, "ωB97M-V_chemical_potential_less_that_with_no_outer_waters_kJ_per_mol": 11.4}]}, {"species": "[Co(C₆H₅N₃)(H₂O)₅]³⁺", "spin": "singlet", "spins_tried": ["singlet", "quintet"], "coordination_number": 6, "shape": "octahedral", "opposite_each_other": ["H₂O and H₂O", "H₂O and H₂O", "H₂O and ring N (like atom 1) of C₆H₅N₃"], "bonds_to_the_centre": [{"donor": "ring N (like atom 1) of C₆H₅N₃", "B3LYP-D4_lengths_Å": [1.903], "ωB97M-V_bond_orders": [0.47]}, {"donor": "H₂O", "B3LYP-D4_lengths_Å": [1.916, 1.916, 1.917, 1.918, 1.943], "ωB97M-V_bond_orders": [0.36, 0.36, 0.36, 0.36, 0.31]}], "ωB97M-V_charges_e": {"Co": 1.49, "C₆H₅N₃": 0.35, "H₂O, on average": 0.23}, "the_ligands'_movable_protons_are_on": {"ring N (like atom 1)": 1}, "most_positive_proton": {"on": "O", "ωB97M-V_charge_e": 0.46, "B3LYP-D4_bond_length_Å": 0.976}, "ωB97M-V_levels_eV": {"highest filled": -9.592, "lowest empty": -1.526}, "ωB97M-V_dipole_D": 18.45, "ωB97M-V_SMD_solvation_energy_kJ_per_mol": -1781.1, "B3LYP-D4_zero_point_energy_kJ_per_mol": 631.3, "symmetry_number": 4, "searched": {"relaxations by the learned potential": 660, "constitutions ranked by DFT": 33, "forms that DFT began to relax": 27}, "other_forms": [{"form": "[Co(C₆H₅N₃)(H₂O)₅]³⁺", "spin": "quintet", "shape": "octahedral", "donors": {"ring N (like atom 1) of C₆H₅N₃": 1, "H₂O": 5}, "the_ligands'_movable_protons_are_on": {"ring N (like atom 2)": 1}, "free_energy_above_it_with_no_outer_waters_kJ_per_mol": {"ωB97M-V": 6.6, "PBE0-D3(BJ)": -11.1, "r²SCAN-D4": 48.2, "LC-ωPBE-D3(BJ)": 16.5}}, {"form": "[Co(C₆H₅N₃)(H₂O)₅]³⁺", "spin": "singlet", "shape": "octahedral", "donors": {"ring N (like atom 1) of C₆H₅N₃": 1, "H₂O": 5}, "the_ligands'_movable_protons_are_on": {"ring N (like atom 1)": 1}, "free_energy_above_it_with_no_outer_waters_kJ_per_mol": {"ωB97M-V": 7.5, "PBE0-D3(BJ)": 6.9, "r²SCAN-D4": 7.3, "LC-ωPBE-D3(BJ)": 7.3}}], "B3LYP-D4_harmonic_wavenumbers_cm⁻¹": "80i 46i 36 62 83 99 142 161 176 178 199 213 222 226 232 248 279 281 335 345 436 447 449 461 472 510 516 559 579 627 647 650 655 676 692 710 721 774 793 802 814 832 852 875 884 900 919 993 1018 1038 1068 1136 1152 1210 1271 1320 1331 1382 1432 1433 1483 1548 1584 1589 1593 1597 1605 1645 1676 3200 3210 3227 3254 3554 3656 3663 3678 3684 3692 3732 3735 3750 3755 3761", "B3LYP-D4_atoms_Å": "Co 0.000 0.000 0.000; C -1.365 -3.148 2.246; C -1.317 -4.456 2.753; C -0.243 -5.224 2.337; C 0.749 -4.716 1.452; C 0.703 -3.426 0.951; C -0.385 -2.636 1.367; N -0.779 -1.343 1.100; N -1.880 -1.054 1.729; N -2.241 -2.113 2.414; H -2.083 -4.833 3.431; H -0.149 -6.251 2.697; H 1.573 -5.370 1.159; H 1.463 -3.042 0.276; O 0.723 1.423 -1.108; O -1.713 0.371 -0.773; O 1.725 -0.424 0.719; O -0.229 1.283 1.406; O 0.273 -1.309 -1.375; H -3.091 -2.079 2.981; H 0.863 1.174 -2.040; H 1.572 1.788 -0.796; H -1.773 1.285 -1.113; H -2.463 0.261 -0.157; H 2.460 -0.308 0.088; H 1.939 0.132 1.493; H -1.020 1.128 1.959; H -0.304 2.200 1.079; H -0.376 -1.217 -2.098; H 1.155 -1.283 -1.791", "forms_compared_with_outer_waters": {"about": "Each is from its own search, and as DFT left it. Their free energies are by ωB97M-V and the learned potential's vibrations, and are unsure by about 10 kJ/mol. ", "forms": [{"form": "[Co(C₆H₅N₃)(H₂O)₅]³⁺", "spin": "singlet", "shape": "octahedral", "donors": {"ring N (like atom 1) of C₆H₅N₃": 1, "H₂O": 5}, "the_ligands'_movable_protons_are_on": {"ring N (like atom 1)": 1}, "free_energy_kJ_per_mol": 0}, {"form": "[Co(C₆H₅N₃)(H₂O)₅]³⁺", "spin": "quintet", "shape": "octahedral", "donors": {"ring N (like atom 1) of C₆H₅N₃": 1, "H₂O": 5}, "the_ligands'_movable_protons_are_on": {"ring N (like atom 2)": 1}, "free_energy_kJ_per_mol": 52}]}, "its_clusters_with_outer_waters": [{"hydrogen_bonds_given_to_the_outer_waters": 10, "hydrogen_bonds_taken_from_them": 2, "ωB97M-V_charge_on_them_e": 0.89, "B3LYP-D4_bonds_to_the_centre_Å": {"ring N (like atom 1) of C₆H₅N₃": [1.923], "H₂O": [1.91, 1.916, 1.926, 1.932, 1.938]}, "ωB97M-V_chemical_potential_less_that_with_no_outer_waters_kJ_per_mol": -86.9}], "the_first_cluster's_B3LYP-D4_atoms_Å": "Co 0.000 0.000 0.000; C -1.363 -2.855 2.644; C -1.303 -4.083 3.325; C -0.219 -4.890 3.024; C 0.772 -4.494 2.084; C 0.711 -3.286 1.410; C -0.391 -2.459 1.700; N -0.793 -1.220 1.257; N -1.888 -0.858 1.861; N -2.245 -1.814 2.687; H -2.066 -4.371 4.049; H -0.116 -5.856 3.522; H 1.611 -5.167 1.892; H 1.481 -2.991 0.702; O 0.874 1.189 -1.257; O -1.711 0.195 -0.826; O 1.670 -0.175 0.944; O -0.490 1.448 1.181; O 0.426 -1.472 -1.151; H -3.115 -1.700 3.267; H 0.452 1.284 -2.160; H 1.114 2.109 -0.945; H -1.860 1.023 -1.368; H -2.075 -0.577 -1.336; H 2.319 -0.724 0.431; H 2.124 0.701 1.125; H -1.314 1.176 1.630; H -0.719 2.329 0.689; H 0.132 -1.356 -2.108; H 1.403 -1.654 -1.167; O -1.004 3.643 -0.010; H -1.409 3.352 -0.860; H -0.080 3.886 -0.232; O -0.127 1.356 -3.713; H 0.483 1.664 -4.400; H -0.260 0.382 -3.855; O 1.724 3.571 -0.438; H 2.271 3.198 0.298; H 2.343 3.984 -1.060; O -2.819 -1.799 -2.246; H -3.732 -1.611 -2.514; H -2.851 -2.668 -1.813; O -0.478 -1.291 -3.609; H -1.395 -1.556 -3.380; H -0.127 -1.963 -4.246; O 2.847 2.135 1.562; H 2.326 2.347 2.380; H 3.779 2.097 1.824; O 0.498 -3.145 -5.350; H 0.749 -2.777 -6.213; H 1.305 -3.575 -5.025; O -4.507 -1.547 4.211; H -5.316 -1.410 3.691; H -4.477 -0.794 4.822; O -2.095 2.420 -2.231; H -2.967 2.581 -2.622; H -1.482 2.201 -2.972; O 3.063 -1.622 -0.821; H 3.691 -2.356 -0.752; H 3.452 -0.930 -1.415; O 3.527 0.611 -2.224; H 3.495 0.556 -3.191; H 2.617 0.854 -1.953; O 0.978 2.426 3.469; H 0.674 3.324 3.675; H 0.365 2.104 2.777"}], "run_times": ["a search by a learned potential (OrbMol-v2, with a cheap continuum), with single points by B3LYP-D4 in C-PCM water in PySCF, 5 runs (3 to 22 atoms): 18 to 264 s each on 8 vCPUs (AMD EPYC, Intel Xeon).", "relaxation of the likeliest forms by B3LYP-D4 in C-PCM water, in PySCF, 3 runs (19 to 22 atoms): 275 to 1,758 s each on 8 vCPUs (AMD EPYC).", "a search by a learned potential (OrbMol-v2, with a cheap continuum), with single points and forces by B3LYP-D4 in C-PCM water in PySCF, 2 runs (19 to 22 atoms): 164 to 207 s each on 8 vCPUs (AMD EPYC, Intel Xeon).", "relaxation of the likeliest forms by B3LYP-D4 in C-PCM water, in PySCF, 2 runs (3 to 14 atoms): 17 to 103 s each on 4 vCPUs (AMD EPYC).", "vibrations by B3LYP-D4 in C-PCM water, in PySCF, 2 runs (3 to 14 atoms): 5 to 401 s each on 4 vCPUs (AMD EPYC).", "def2-TZVPD single points in PySCF, in four functionals in SMD water, and in ωB97M-V also in C-PCM and a vacuum, 11 runs (3 to 22 atoms): 11 to 911 s each on 4 vCPUs (AMD EPYC, Intel Xeon).", "vibrations by B3LYP-D4 in C-PCM water, in PySCF, 4 runs (19 to 30 atoms): 277 to 2,287 s each on 16 vCPUs (AMD EPYC, Intel Xeon).", "a search of outer waters by a learned potential (OrbMol-v2, with a cheap continuum), 8 runs (50 to 66 atoms): 1,027 to 2,354 s each on 32 vCPUs (AMD EPYC).", "relaxation with outer waters by B3LYP-D4 in C-PCM water, in PySCF, 6 runs (50 to 55 atoms): 621 to 1,268 s each on 16 vCPUs (AMD EPYC, Intel Xeon).", "vibrations with outer waters by B3LYP-D4 in C-PCM water, in PySCF, 16 runs (50 to 66 atoms): 1,050 to 4,814 s each on 32 vCPUs (AMD EPYC, Intel Xeon).", "def2-TZVPD single points in PySCF, in three functionals in SMD water, 6 runs (50 to 55 atoms): 852 to 1,646 s each on 16 vCPUs (AMD EPYC, Intel Xeon).", "a search by a learned potential (OrbMol-v2, with a cheap continuum), with single points and forces by B3LYP-D4 in C-PCM water in PySCF, 2 runs (30 to 33 atoms): 589 to 1,670 s each on 16 vCPUs (AMD EPYC).", "relaxation of the likeliest forms by B3LYP-D4 in C-PCM water, in PySCF, 3 runs (30 to 33 atoms): 1,289 to 4,288 s each on 16 vCPUs (AMD EPYC, Intel Xeon).", "a search by a learned potential (OrbMol-v2, with a cheap continuum and a closed-shell stand-in for the centre), with single points and forces by B3LYP-D4 in C-PCM water in PySCF (30 atoms): 885 s on 16 vCPUs (AMD EPYC).", "def2-TZVPD single points in PySCF, in four functionals in SMD water, and in ωB97M-V also in C-PCM and a vacuum, 8 runs (30 atoms): 1,101 to 1,728 s each on 8 vCPUs (AMD EPYC, Intel Xeon).", "vibrations by B3LYP-D4 in C-PCM water, in PySCF (30 atoms): 1,184 s on 32 vCPUs (AMD EPYC).", "relaxation with outer waters by B3LYP-D4 in C-PCM water, in PySCF, 2 runs (66 atoms): 2,494 to 3,390 s each on 32 vCPUs (AMD EPYC, Intel Xeon).", "def2-TZVPD single points in PySCF, in three functionals in SMD water, 2 runs (66 atoms): 2,142 to 3,016 s each on 32 vCPUs (AMD EPYC)."]}